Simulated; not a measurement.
{"series": "recombinative desorption, as the reaction changes (crystal: Si; face: (001)-2×1; cover of the other sites: none; site: neighbouring atoms of two dimers in one row)", "what_changes": "the reaction", "about": "These values are gathered from the members' own records, and the series may have further members that aren't given here. A pair of members is compared in the methods that have both. The methods disagree on it if two put it in opposite orders, each by more than any stated margin, and it's otherwise too close to tell if one is within that margin. Signs are counted likewise. A percentage is null where the mean size is within the margin. Agreement between methods doesn't show that they're right.", "quantities": [{"quantity": "the barrier from the lowest earlier minimum on the surface to the saddle, in eV", "methods_and_checks": ["Plane-wave PAW DFT on slabs in the DFT code, with no zero-point terms. A learned potential proposed the structures, r²SCAN+rVV10 converged them, and any other method is a single point on those. This sort of step missed our check against measurements. Against 6 measured barriers to the desorption of H₂ from Si, Ge and diamond, and of HCl and HBr from Ge, with zero-point terms added and the lowest of our mechanisms for each, r²SCAN+rVV10 was off by 0.33 eV on average (15% of their mean size), and too high in 4. On the same structures the error was 0.34 eV (15%) in HSE06-D3(BJ), 0.43 eV (19%) in rev-vdW-DF2, 0.49 eV (21%) in RPBE. Of 8 differences over 0.3 eV between those cases, r²SCAN+rVV10 had the right sign in 8, and was off by 0.63 eV (39%) on average. Most of the references rest on desorption peaks with an assumed prefactor, and are uncertain by about 15%. The largest misses, on diamond, are each for one mechanism. RPBE has no dispersion term, so can put a state that dispersion binds, as it does a large adsorbed molecule, far too high. The methods' agreement is therefore also counted without it."], "members": [{"member": "Br* + H* → HBr(g), at neighbouring atoms of two dimers in one row (Si–Br and Si–H)", "note": "The path rises with no saddle."}, {"member": "CH₃* + H* → CH₄(g), at neighbouring atoms of two dimers in one row (Si–CH₃ and Si–H)", "r²SCAN+rVV10": 2.88, "HSE06-D3(BJ)": 2.83, "rev-vdW-DF2": 2.49, "RPBE": 2.55}, {"member": "Cl* + H* → HCl(g), at neighbouring atoms of two dimers in one row (Si–Cl and Si–H)", "note": "The path rises with no saddle."}, {"member": "F* + H* → HF(g), at neighbouring atoms of two dimers in one row (Si–F and Si–H)", "note": "Its own record lists a doubt. ", "r²SCAN+rVV10": 2.88, "HSE06-D3(BJ)": 2.77, "rev-vdW-DF2": 2.45, "RPBE": 2.52}, {"member": "H* + H* → H₂(g), at neighbouring atoms of two dimers in one row (Si–H and Si–H)", "note": "Its own record lists a doubt. In one of its states a bare dimer is flat, and the methods disagree on what that costs.", "r²SCAN+rVV10": 2.26, "HSE06-D3(BJ)": 2.23, "rev-vdW-DF2": 2.01, "RPBE": 2.06}, {"member": "I* + H* → HI(g), at neighbouring atoms of two dimers in one row (Si–I and Si–H)", "note": "The path rises with no saddle."}], "agreement": {"margin": 0.03, "all methods but RPBE": {"on_each_member's_sign": {"agree": 3, "disagree": 0}, "on_each_pair's_order": {"agree": 2, "disagree": 0, "too_close_to_tell": 1}}, "all methods": {"on_each_member's_sign": {"agree": 3, "disagree": 0}, "on_each_pair's_order": {"agree": 2, "disagree": 0, "too_close_to_tell": 1}}, "HSE06-D3(BJ) against r²SCAN+rVV10": {"on_each_member's_sign": {"agree": 3, "disagree": 0}, "on_each_pair's_order": {"agree": 2, "disagree": 0, "too_close_to_tell": 1}, "mean_difference": -0.0633, "mean_absolute_difference_as_percent_of_the_mean_size": 2.4, "mean_absolute_difference_in_changes_between_members_as_percent_of_their_mean_size": 12.9}, "rev-vdW-DF2 against r²SCAN+rVV10": {"on_each_member's_sign": {"agree": 3, "disagree": 0}, "on_each_pair's_order": {"agree": 2, "disagree": 0, "too_close_to_tell": 1}, "mean_difference": -0.357, "mean_absolute_difference_as_percent_of_the_mean_size": 13.3, "mean_absolute_difference_in_changes_between_members_as_percent_of_their_mean_size": 29.0}, "RPBE against r²SCAN+rVV10": {"on_each_member's_sign": {"agree": 3, "disagree": 0}, "on_each_pair's_order": {"agree": 2, "disagree": 0, "too_close_to_tell": 1}, "mean_difference": -0.297, "mean_absolute_difference_as_percent_of_the_mean_size": 11.1, "mean_absolute_difference_in_changes_between_members_as_percent_of_their_mean_size": 25.8}}}, {"quantity": "the largest rise on the whole way from the reactants to the products, any desorption included, in eV", "methods_and_checks": ["Plane-wave PAW DFT on slabs in the DFT code, with no zero-point terms. A learned potential proposed the structures, r²SCAN+rVV10 converged them, and any other method is a single point on those. This sort of step missed our check against measurements. Against 6 measured barriers to the desorption of H₂ from Si, Ge and diamond, and of HCl and HBr from Ge, with zero-point terms added and the lowest of our mechanisms for each, r²SCAN+rVV10 was off by 0.33 eV on average (15% of their mean size), and too high in 4. On the same structures the error was 0.34 eV (15%) in HSE06-D3(BJ), 0.43 eV (19%) in rev-vdW-DF2, 0.49 eV (21%) in RPBE. Of 8 differences over 0.3 eV between those cases, r²SCAN+rVV10 had the right sign in 8, and was off by 0.63 eV (39%) on average. Most of the references rest on desorption peaks with an assumed prefactor, and are uncertain by about 15%. The largest misses, on diamond, are each for one mechanism. RPBE has no dispersion term, so can put a state that dispersion binds, as it does a large adsorbed molecule, far too high. The methods' agreement is therefore also counted without it."], "members": [{"member": "Br* + H* → HBr(g), at neighbouring atoms of two dimers in one row (Si–Br and Si–H)", "note": "No saddle was found.", "r²SCAN+rVV10": 2.86, "HSE06-D3(BJ)": 2.78, "rev-vdW-DF2": 2.41, "RPBE": 2.07}, {"member": "CH₃* + H* → CH₄(g), at neighbouring atoms of two dimers in one row (Si–CH₃ and Si–H)", "r²SCAN+rVV10": 2.88, "HSE06-D3(BJ)": 2.83, "rev-vdW-DF2": 2.49, "RPBE": 2.55}, {"member": "Cl* + H* → HCl(g), at neighbouring atoms of two dimers in one row (Si–Cl and Si–H)", "note": "No saddle was found.", "r²SCAN+rVV10": 2.8, "HSE06-D3(BJ)": 2.67, "rev-vdW-DF2": 2.35, "RPBE": 2.03}, {"member": "F* + H* → HF(g), at neighbouring atoms of two dimers in one row (Si–F and Si–H)", "note": "Its own record lists a doubt.", "r²SCAN+rVV10": 3.01, "HSE06-D3(BJ)": 2.77, "rev-vdW-DF2": 2.52, "RPBE": 2.52}, {"member": "H* + H* → H₂(g), at neighbouring atoms of two dimers in one row (Si–H and Si–H)", "note": "Its own record lists a doubt. In one of its states a bare dimer is flat, and the methods disagree on what that costs.", "r²SCAN+rVV10": 2.26, "HSE06-D3(BJ)": 2.23, "rev-vdW-DF2": 2.01, "RPBE": 2.06}, {"member": "I* + H* → HI(g), at neighbouring atoms of two dimers in one row (Si–I and Si–H)", "note": "No saddle was found. Its own record lists a doubt. In one of its states a bare dimer is flat, and the methods disagree on what that costs.", "r²SCAN+rVV10": 2.89, "HSE06-D3(BJ)": 2.88, "rev-vdW-DF2": 2.44, "RPBE": 2.06}], "agreement": {"margin": 0.03, "all methods but RPBE": {"on_each_member's_sign": {"agree": 6, "disagree": 0}, "on_each_pair's_order": {"agree": 9, "disagree": 3, "too_close_to_tell": 3}}, "all methods": {"on_each_member's_sign": {"agree": 6, "disagree": 0}, "on_each_pair's_order": {"agree": 5, "disagree": 3, "too_close_to_tell": 7}}, "HSE06-D3(BJ) against r²SCAN+rVV10": {"on_each_member's_sign": {"agree": 6, "disagree": 0}, "on_each_pair's_order": {"agree": 9, "disagree": 2, "too_close_to_tell": 4}, "mean_difference": -0.09, "mean_absolute_difference_as_percent_of_the_mean_size": 3.2, "mean_absolute_difference_in_changes_between_members_as_percent_of_their_mean_size": 36.6}, "rev-vdW-DF2 against r²SCAN+rVV10": {"on_each_member's_sign": {"agree": 6, "disagree": 0}, "on_each_pair's_order": {"agree": 11, "disagree": 0, "too_close_to_tell": 4}, "mean_difference": -0.413, "mean_absolute_difference_as_percent_of_the_mean_size": 14.9, "mean_absolute_difference_in_changes_between_members_as_percent_of_their_mean_size": 34.2}, "RPBE against r²SCAN+rVV10": {"on_each_member's_sign": {"agree": 6, "disagree": 0}, "on_each_pair's_order": {"agree": 7, "disagree": 0, "too_close_to_tell": 8}, "mean_difference": -0.568, "mean_absolute_difference_as_percent_of_the_mean_size": 20.4, "mean_absolute_difference_in_changes_between_members_as_percent_of_their_mean_size": 119.1}}}, {"quantity": "the reaction energy, in eV", "methods_and_checks": ["Plane-wave PAW DFT on slabs in the DFT code, with no zero-point terms. A learned potential proposed the structures, r²SCAN+rVV10 converged them, and any other method is a single point on those. This sort of step missed our check against measurements. Against 6 measured barriers to the desorption of H₂ from Si, Ge and diamond, and of HCl and HBr from Ge, with zero-point terms added and the lowest of our mechanisms for each, r²SCAN+rVV10 was off by 0.33 eV on average (15% of their mean size), and too high in 4. On the same structures the error was 0.34 eV (15%) in HSE06-D3(BJ), 0.43 eV (19%) in rev-vdW-DF2, 0.49 eV (21%) in RPBE. Of 8 differences over 0.3 eV between those cases, r²SCAN+rVV10 had the right sign in 8, and was off by 0.63 eV (39%) on average. Most of the references rest on desorption peaks with an assumed prefactor, and are uncertain by about 15%. The largest misses, on diamond, are each for one mechanism. RPBE has no dispersion term, so can put a state that dispersion binds, as it does a large adsorbed molecule, far too high. The methods' agreement is therefore also counted without it."], "members": [{"member": "Br* + H* → HBr(g), at neighbouring atoms of two dimers in one row (Si–Br and Si–H)", "r²SCAN+rVV10": 2.86, "HSE06-D3(BJ)": 2.78, "rev-vdW-DF2": 2.41, "RPBE": 2.07}, {"member": "CH₃* + H* → CH₄(g), at neighbouring atoms of two dimers in one row (Si–CH₃ and Si–H)", "r²SCAN+rVV10": 1.77, "HSE06-D3(BJ)": 1.67, "rev-vdW-DF2": 1.35, "RPBE": 1.0}, {"member": "Cl* + H* → HCl(g), at neighbouring atoms of two dimers in one row (Si–Cl and Si–H)", "r²SCAN+rVV10": 2.8, "HSE06-D3(BJ)": 2.67, "rev-vdW-DF2": 2.35, "RPBE": 2.03}, {"member": "F* + H* → HF(g), at neighbouring atoms of two dimers in one row (Si–F and Si–H)", "note": "Its own record lists a doubt.", "r²SCAN+rVV10": 3.01, "HSE06-D3(BJ)": 2.73, "rev-vdW-DF2": 2.52, "RPBE": 2.25}, {"member": "H* + H* → H₂(g), at neighbouring atoms of two dimers in one row (Si–H and Si–H)", "note": "Its own record lists a doubt. In one of its states a bare dimer is flat, and the methods disagree on what that costs.", "r²SCAN+rVV10": 1.97, "HSE06-D3(BJ)": 1.86, "rev-vdW-DF2": 1.51, "RPBE": 1.38}, {"member": "I* + H* → HI(g), at neighbouring atoms of two dimers in one row (Si–I and Si–H)", "note": "Its own record lists a doubt. In one of its states a bare dimer is flat, and the methods disagree on what that costs.", "r²SCAN+rVV10": 2.89, "HSE06-D3(BJ)": 2.88, "rev-vdW-DF2": 2.44, "RPBE": 2.06}], "agreement": {"margin": 0.03, "all methods but RPBE": {"on_each_member's_sign": {"agree": 6, "disagree": 0}, "on_each_pair's_order": {"agree": 12, "disagree": 2, "too_close_to_tell": 1}}, "all methods": {"on_each_member's_sign": {"agree": 6, "disagree": 0}, "on_each_pair's_order": {"agree": 11, "disagree": 2, "too_close_to_tell": 2}}, "HSE06-D3(BJ) against r²SCAN+rVV10": {"on_each_member's_sign": {"agree": 6, "disagree": 0}, "on_each_pair's_order": {"agree": 12, "disagree": 2, "too_close_to_tell": 1}, "mean_difference": -0.118, "mean_absolute_difference_as_percent_of_the_mean_size": 4.6, "mean_absolute_difference_in_changes_between_members_as_percent_of_their_mean_size": 16.7}, "rev-vdW-DF2 against r²SCAN+rVV10": {"on_each_member's_sign": {"agree": 6, "disagree": 0}, "on_each_pair's_order": {"agree": 14, "disagree": 0, "too_close_to_tell": 1}, "mean_difference": -0.453, "mean_absolute_difference_as_percent_of_the_mean_size": 17.8, "mean_absolute_difference_in_changes_between_members_as_percent_of_their_mean_size": 4.2}, "RPBE against r²SCAN+rVV10": {"on_each_member's_sign": {"agree": 6, "disagree": 0}, "on_each_pair's_order": {"agree": 13, "disagree": 0, "too_close_to_tell": 2}, "mean_difference": -0.752, "mean_absolute_difference_as_percent_of_the_mean_size": 29.5, "mean_absolute_difference_in_changes_between_members_as_percent_of_their_mean_size": 14.3}}}]}